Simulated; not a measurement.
{"formula": "CsMnCl3", "space_group": "R-3m", "property": "infrared spectrum", "method": {"name": "r²SCAN+U+rVV10 (U = 1.7 eV on Mn), from the harmonic vibrations at Γ and the Born charges, with those charges from Berry phases, and with the electronic permittivity in HSE06", "program": "dft", "known_error": "In our tests of r²SCAN on 200 measured infrared and Raman lines of 41 crystals, half of the frequencies were within 1.6% and nine in ten within 7%, soft ones worst, but no intensity was compared with a measurement; none of those tests was on a magnet."}, "notes": ["By symmetry, the optical modes are 4A1g + 5Eg, seen in Raman spectra alone; 7A2u + 9Eu, seen in infrared spectra alone; and 2A1u + A2g, seen in neither.", "Only a few kinds of bond are examined in naming a mode's motion, so it may also stretch others.", "The lines are at their harmonic, transverse frequencies. Stability away from Γ wasn't calculated. Intensities are areas, averaged over directions and for a mole of the formula as it's written. A relative one has the largest as 100, and is null where symmetry forbids the line. Brackets give the direction of the field that is absorbed. Only the main shares of the kinetic energy are given.", "The remaining notes are on the crystal's structure and ground state.", "In our tests on five chlorides and bromides, the gap in r²SCAN with a U was up to 1.5 eV too narrow.", "r²SCAN+U+rVV10 can choose the wrong magnetic order, or give one to a crystal that really has none."], "caution": "Some of these results are doubtful; see the notes after them.", "structure": {"cell": {"a": 7.239, "c": 27.267}, "sites": [["Cs", "3a", 0, 0, 0], ["Cs", "6c", 0, 0, 0.2196], ["Mn", "3b", 0, 0, 0.5], ["Mn", "6c", 0, 0, 0.3844], ["Cl", "9e", 0.5, 0, 0], ["Cl", "18h", 0.1596, 0.8404, 0.5571]], "relaxed_in": "r²SCAN+U+rVV10 (U = 1.7 eV on Mn)", "starting_structure": "a measured one from the Crystallography Open Database"}, "values": {"infrared_active_lines": 16, "strongest_line_cm-1": 233, "its_intensity_km_per_mol": 265, "total_intensity_km_per_mol": 744, "highest_polar_longitudinal_frequency_cm-1": 300, "lines": [{"frequency_cm-1": 45, "symmetry": "Eu (⊥ c)", "relative_intensity": 0, "raman_active": false, "kinetic_energy": "Cs 54%, Cl 40%"}, {"frequency_cm-1": 48, "symmetry": "A2u (∥ c)", "relative_intensity": 0, "raman_active": false, "kinetic_energy": "Cs 99%"}, {"frequency_cm-1": 48, "symmetry": "A1g", "relative_intensity": null, "raman_active": true, "kinetic_energy": "Cs 99%"}, {"frequency_cm-1": 52, "symmetry": "Eg", "relative_intensity": null, "raman_active": true, "kinetic_energy": "Cs 93%"}, {"frequency_cm-1": 57, "symmetry": "A2u (∥ c)", "relative_intensity": 6, "raman_active": false, "kinetic_energy": "Cs 55%, Cl 26%, Mn 19%"}, {"frequency_cm-1": 65, "symmetry": "Eu (⊥ c)", "relative_intensity": 0, "raman_active": false, "kinetic_energy": "Cl 50%, Cs 43%"}, {"frequency_cm-1": 72, "symmetry": "Eu (⊥ c)", "relative_intensity": 14, "raman_active": false, "kinetic_energy": "Cs 53%, Cl 27%, Mn 20%"}, {"frequency_cm-1": 75, "symmetry": "A1u", "relative_intensity": null, "raman_active": false, "kinetic_energy": "Cl 100%"}, {"frequency_cm-1": 85, "symmetry": "A2g", "relative_intensity": null, "raman_active": false, "kinetic_energy": "Cl 100%"}, {"frequency_cm-1": 95, "symmetry": "Eu (⊥ c)", "relative_intensity": 5, "raman_active": false, "kinetic_energy": "Mn 64%, Cl 36%"}, {"frequency_cm-1": 105, "symmetry": "Eg", "relative_intensity": null, "raman_active": true, "kinetic_energy": "Cl 78%, Mn 16%"}, {"frequency_cm-1": 108, "symmetry": "A1u", "relative_intensity": null, "raman_active": false, "kinetic_energy": "Cl 100%"}, {"frequency_cm-1": 123, "symmetry": "A2u (∥ c)", "relative_intensity": 23, "raman_active": false, "kinetic_energy": "Cl 78%, Mn 22%"}, {"frequency_cm-1": 125, "symmetry": "Eu (⊥ c)", "relative_intensity": 16, "raman_active": false, "kinetic_energy": "Cl 88%"}, {"frequency_cm-1": 141, "symmetry": "Eu (⊥ c)", "relative_intensity": 18, "raman_active": false, "kinetic_energy": "Cl 89%"}, {"frequency_cm-1": 141, "symmetry": "Eg", "relative_intensity": null, "raman_active": true, "kinetic_energy": "Cl 93%", "motion": "stretches Mn–Cl"}, {"frequency_cm-1": 152, "symmetry": "A1g", "relative_intensity": null, "raman_active": true, "kinetic_energy": "Mn 54%, Cl 45%"}, {"frequency_cm-1": 153, "symmetry": "A2u (∥ c)", "relative_intensity": 22, "raman_active": false, "kinetic_energy": "Mn 56%, Cl 44%"}, {"frequency_cm-1": 157, "symmetry": "Eg", "relative_intensity": null, "raman_active": true, "kinetic_energy": "Cl 65%, Mn 34%"}, {"frequency_cm-1": 160, "symmetry": "Eu (⊥ c)", "relative_intensity": 9, "raman_active": false, "kinetic_energy": "Cl 90%"}, {"frequency_cm-1": 186, "symmetry": "A2u (∥ c)", "relative_intensity": 49, "raman_active": false, "kinetic_energy": "Cl 60%, Mn 40%", "motion": "stretches Mn–Cl"}, {"frequency_cm-1": 200, "symmetry": "Eg", "relative_intensity": null, "raman_active": true, "kinetic_energy": "Cl 57%, Mn 42%", "motion": "stretches Mn–Cl"}, {"frequency_cm-1": 216, "symmetry": "Eu (⊥ c)", "relative_intensity": 10, "raman_active": false, "kinetic_energy": "Cl 72%, Mn 28%", "motion": "stretches Mn–Cl"}, {"frequency_cm-1": 229, "symmetry": "A1g", "relative_intensity": null, "raman_active": true, "kinetic_energy": "Cl 67%, Mn 33%", "motion": "stretches Mn–Cl"}, {"frequency_cm-1": 233, "symmetry": "Eu (⊥ c)", "relative_intensity": 100, "raman_active": false, "kinetic_energy": "Cl 72%, Mn 28%", "motion": "stretches Mn–Cl"}, {"frequency_cm-1": 254, "symmetry": "A1g", "relative_intensity": null, "raman_active": true, "kinetic_energy": "Cl 88%", "motion": "stretches Mn–Cl"}, {"frequency_cm-1": 262, "symmetry": "A2u (∥ c)", "relative_intensity": 3, "raman_active": false, "kinetic_energy": "Cl 76%, Mn 24%", "motion": "stretches Mn–Cl"}, {"frequency_cm-1": 293, "symmetry": "A2u (∥ c)", "relative_intensity": 6, "raman_active": false, "kinetic_energy": "Cl 80%, Mn 20%", "motion": "stretches Mn–Cl"}]}, "ground_state": {"method": "r²SCAN+U+rVV10", "program": "dft", "energy_above_hull_meV_per_atom": 0, "magnetic_order": "antiferromagnetic"}, "notes_on_the_results": {"notes": ["Those differ slightly, which adds to the error of any difference between the runs, and can by itself fail a check.", "The field's k-mesh was a little too coarse. So HSE06's response is corrected by half of the change that PBEsol+U shows from that mesh to a converged one, since HSE06's electronic permittivity changed by about that share in our tests. Uncorrected, the mean electronic permittivity is 2.94. In our tests HSE06's electronic permittivity was 5% below the measured one in MnO, and 7 to 25% below PBEsol+U's in four oxides.", "The Born charges, as means over directions and each element's atoms, are 1.36 for Cs, 2.32 for Mn and −1.23 for Cl. A line's dipole needn't follow from the mean Born charges, since their principal values run from −2.17 to −0.84 for Cl."]}, "run_times": {"this_property": ["r²SCAN+U+rVV10 finite-difference Γ-point phonons with their ground state (30 atoms, 16 k-points, spin-polarised): 3.8 min on 16 vCPUs (AMD EPYC).", "r²SCAN+U+rVV10 single point with Berry-phase polarisation, 13 runs (30 atoms, 4×4×4 k-mesh, spin-polarised): 21 s to 1.8 min each on 16 vCPUs, summing to 15 min.", "HSE06 single point (30 atoms, 4 k-points, spin-polarised): 22 s on 16 vCPUs (AMD EPYC).", "HSE06 DFPT permittivity and Born charges with their ground state (30 atoms, 4 k-points, spin-polarised): 26 min on 32 vCPUs (AMD EPYC).", "PBEsol+U single point (30 atoms, 16 k-points, spin-polarised): 19 s on 4 vCPUs (AMD EPYC).", "PBEsol+U single point (30 atoms, 50 k-points, spin-polarised): 13 s on 16 vCPUs (AMD EPYC).", "PBEsol+U single point with band energies, 2 runs (30 atoms, 50 k-points, spin-polarised): 17 s (bands at 4 k-points) and 38 s (bands at 25 k-points) on 16 vCPUs (AMD EPYC).", "PBEsol+U DFPT permittivity and Born charges with their ground state (30 atoms, 4 k-points, spin-polarised): 2.0 min on 16 vCPUs (AMD EPYC).", "PBEsol+U DFPT permittivity and Born charges with their ground state (30 atoms, 16 k-points, further k-points of its own for the field's response, spin-polarised): 59 s on 16 vCPUs (AMD EPYC).", "Together these used 20 vCPU-hours."]}}